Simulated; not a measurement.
{"formula": "LaAl3AmO7", "space_group": "P2_1", "property": "relaxed structure and formation energy", "method": {"name": "r²SCAN", "program": "dft", "known_error": "On compounds of Pa to Cm in our tests, with or without rVV10, it missed over 50 measured formation enthalpies by 0.07 to 0.08 eV per atom and 147 volumes by 2.2% on average."}, "notes": ["DFT took every step of the relaxation. No distortion of lower symmetry was looked for, except any that an order of spins or orbitals brings, so the crystal may be unstable against one.", "The values with spin–orbit coupling rest on a further run, with no atom moved and the spins started along c. All the others leave it out. With Pa to Cm we haven't tested the coupling's effect on the formation energy against measurement, and it can differ much between functionals and between programs.", "The hull is built from a list of measured and predicted phases of these elements, in the same method. Most of those were relaxed by a learned potential and then loosely by DFT, which in a few left the potential's cell as it was.", "In our tests the cohesive energies of Th to Cm missed by up to 1 eV per atom.", "The density takes Am's mass number as 243.", "A label such as Al1 counts that element's sites, in the structure's order.", "Nearly all the compounds of Am from which the hull is built are copies of like elements' compounds, so a missing competing phase is likelier than usual.", "A partly filled 5f shell has several states in r²SCAN, and a calculation can end in one that is up to 0.1 eV per atom above the lowest, with another gap and another ranking of the magnetic orders. In our tests against measurement, r²SCAN bound trivalent americium too weakly, by about 0.8 eV for each Am atom, and tetravalent by 0.4. So it can make americium divalent where it really isn't.", "The moments on americium are the spins alone, without the orbital moment. In trivalent americium, the usual kind, the orbital moment cancels the spin, so americium may really have no moment.", "Americium has no stable isotope, so this crystal is radioactive.", "With spin–orbit coupling a gap in r²SCAN is usually too narrow, so it needn't be nearer the real one than the gap without.", "r²SCAN can choose the wrong magnetic order, or give one to a crystal that really has none."], "caution": "Some of these results are doubtful; see the notes after them.", "structure": {"cell": {"a": 5.245, "b": 7.887, "c": 7.895, "beta": 90.01}, "sites": [["La", "2a", 0.0075, 0, 0.0936], ["Al", "2a", 0.4619, 0.8037, 0.8952], ["Al", "2a", 0.4652, 0.5167, 0.6084], ["Al", "2a", 0.499, 0.1603, 0.754], ["Am", "2a", 0.0112, 0.3237, 0.4149], ["O", "2a", 0.2045, 0.0168, 0.3782], ["O", "2a", 0.2072, 0.3011, 0.0963], ["O", "2a", 0.3011, 0.7421, 0.0842], ["O", "2a", 0.3107, 0.3281, 0.6763], ["O", "2a", 0.3145, 0.9995, 0.8499], ["O", "2a", 0.3278, 0.5682, 0.412], ["O", "2a", 0.3306, 0.6621, 0.7503]], "relaxed_in": "r²SCAN", "before_relaxation": {"source": "a guess, made by putting other elements into another crystal's structure, with its cell estimated from like compounds, by learned potentials and a fit to DFT's volumes", "space_group": "P2_1", "cell": {"a": 5.242, "b": 7.913, "c": 7.916, "beta": 90.42}, "sites": [["La", "2a", 0.0067, 0, 0.0925], ["Al", "2a", 0.4601, 0.8032, 0.8944], ["Al", "2a", 0.4639, 0.5173, 0.6083], ["Al", "2a", 0.4986, 0.1599, 0.7535], ["Am", "2a", 0.0118, 0.3251, 0.4158], ["O", "2a", 0.2041, 0.0187, 0.378], ["O", "2a", 0.2072, 0.2994, 0.0979], ["O", "2a", 0.3008, 0.7416, 0.0835], ["O", "2a", 0.3104, 0.3281, 0.6752], ["O", "2a", 0.3128, 0.9994, 0.8489], ["O", "2a", 0.326, 0.568, 0.4113], ["O", "2a", 0.3263, 0.6627, 0.7487]]}}, "values": {"formation_energy_eV_per_atom": -3.359, "energy_above_hull_meV_per_atom": 7, "cohesive_energy_eV_per_atom": 6.43, "band_gap_eV": 0.19, "gap_is_direct": false, "least_direct_gap_eV": 0.22, "density_g_per_cm3": 5.85, "volume_Å3_per_atom": 13.61, "magnetic_order": "ferromagnetic", "kind_of_order_is_decided_in_this_method": false, "net_moment_μB_per_formula_unit": 7.0, "formation_energy_with_spin_orbit_eV_per_atom": -3.344, "band_gap_with_spin_orbit_eV": 0.0, "dimensions_of_bonding": 3, "is_polar": true, "nearest_neighbours_Å": {"Al–O": 1.74, "La–O": 2.44, "Am–O": 2.5}, "neighbours": {"La": "8 O at 2.44 to 2.87 Å [distorted LaO₈ square antiprism]", "Al1, Al2 and Al3": "4 O at 1.74 to 1.78 Å [AlO₄ tetrahedron, angles 100 to 118°]", "Am": "8 O at 2.50 to 3.03 Å", "O1": "1 Al at 1.74 Å, 1 La at 2.48 Å and 2 Am at 2.50 and 2.64 Å", "O2": "1 Al at 1.74 Å, 2 La at 2.44 and 2.60 Å and 1 Am at 2.72 Å", "O3": "2 Al at 1.77 and 1.78 Å (115° apart) and 2 La at 2.55 and 2.87 Å", "O4": "2 Al at 1.76 and 1.78 Å (119° apart), 1 Am at 2.59 Å and 1 La at 2.82 Å", "O5": "2 Al at 1.76 and 1.77 Å (118° apart), 1 La at 2.51 Å and 1 Am at 3.03 Å", "O6": "2 Al at 1.75 and 1.76 Å (123° apart) and 2 Am at 2.55 and 3.01 Å", "O7": "2 Al at 1.74 and 1.75 Å (133° apart), 1 La at 2.51 Å and 1 Am at 2.56 Å"}, "shortest_distances_of_other_pairs_Å": {"Al–Al": 3.0, "Al–Am": 3.21, "La–Al": 3.25, "La–Am": 3.6}, "lowest_mixture_of_other_formulas": [{"formula": "LaAlO3", "space_group": "R-3c", "share_of_atoms": 0.417, "formation_energy_eV_per_atom": -3.617, "structure_is_from": "the Materials Project"}, {"formula": "Al12AmO19", "space_group": "P6_3mc", "share_of_atoms": 0.292, "formation_energy_eV_per_atom": -3.285, "structure_is_by_analogy": true}, {"formula": "Al2Am3O7", "space_group": "I4/mmm", "share_of_atoms": 0.274, "formation_energy_eV_per_atom": -3.251, "structure_is_by_analogy": true}, {"formula": "AmAl2", "space_group": "Fd-3m", "share_of_atoms": 0.017, "formation_energy_eV_per_atom": -0.477, "structure_is_by_analogy": true}], "energy_above_that_mixture_meV_per_atom": 7}, "notes_on_the_results": {"notes": ["Through its 8 O, La shares a face with 1 Am, edges with 2 La, 3 Al and 2 Am, and corners with 7 Al. Through its 4 O, Al1 shares edges with 2 La and 1 Am, and corners with 2 La, 3 Al (Al–O–Al 115 to 133°) and 1 Am. Through its 4 O, Al2 shares edges with 1 La and 2 Am, and corners with 1 La, 3 Al (Al–O–Al 119 to 133°) and 2 Am. Through its 4 O, Al3 shares corners with 4 La, 4 Al (Al–O–Al 115 to 123°) and 4 Am. Through its 8 O, Am shares a face with 1 La, edges with 2 La, 3 Al and 2 Am, and corners with 7 Al.", "The formation energy is relative to double hcp La, fcc Al, distorted double hcp Am (antiferromagnetic in r²SCAN, unlike the real metal) and O₂ molecules.", "Another structure of this formula, one built by analogy with a form of SrLaAl₃O₇, in space group Cmm2, lies 2 meV per atom above the crystal, which counts as a tie, and has nearly the same volume.", "The relaxed crystal is itself among the listed phases, one built by analogy with a form of CaLaAl₃O₇.", "The magnetic order is undecided, since the lowest states are too close to rank with confidence.", "The gap depends on the order: in r²SCAN and on the same k-points, another state, with opposed spins and no net moment, has a gap that is 0.07 eV wider.", "The band gap is indirect, from the zone-boundary point k = (0.5, 0, 0) to Γ. Both edges of the gap belong to the majority spin. The least direct gap within one spin lies at Γ. r²SCAN puts the filled 5f levels of americium too high and the empty ones too low, so the real gap may be much wider than r²SCAN's, as it was by 1.5 to 2 eV in our tests of three dioxides. Here k is in the reciprocal axes of the conventional cell.", "With spin–orbit coupling it has no gap, as the valence and conduction bands, of both spins together, overlap by at least 0.04 eV."]}, "run_times": {"relaxation_and_ground_state": ["r²SCAN single point (24 atoms, 24 k-points, spin-polarised): 2.2 min on 4 vCPUs (Intel Xeon).", "r²SCAN single point, 16 runs (spin-polarised): from 17 s (48 atoms, 24 k-points, light settings) to 2.0 min (24 atoms, 126 k-points) on 16 vCPUs, summing to 14 min.", "r²SCAN relaxation (24 atoms, 54 k-points, spin-polarised, 7 steps): 2.6 min on 16 vCPUs (Intel Xeon).", "r²SCAN single point with band energies, 3 runs (24 atoms, spin-polarised): from 46 s (40 k-points, bands at 17 k-points) to 3.7 min (128 k-points, bands at 144 k-points) on 16 vCPUs (Intel Xeon), summing to 6.8 min.", "r²SCAN+SOC single point with band energies (24 atoms, 40 k-points, bands at 17 k-points): 5.5 min on 16 vCPUs (Intel Xeon).", "Together these used 7.8 vCPU-hours."]}}